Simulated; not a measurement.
{"formula": "GdCoSi", "space_group": "P4/nmm", "property": "phonon spectrum", "method": {"name": "harmonic phonons by finite displacements in r²SCAN", "program": "The DFT code for the forces and phonopy 4.13 for the interpolation, with our own scripts for the force constants and sums", "known_error": "In our tests on crystals that r²SCAN makes magnetic metals, the highest optical frequency at Γ, without any longitudinal shift, was typically 4% from the measured one and at worst 19% (12 crystals), but it gave a stable ferromagnet (hcp Co) a large imaginary mode in two programs."}, "notes": ["The force constants are from frozen waves at 8 distinct wavevectors, on a superlattice that is at least 11 Å across.", "The electrons are smeared by 0.15 eV, which weakens any anomaly that comes from the Fermi surface.", "The sums over the modes are given whether or not the crystal survives to each temperature, and leave out anharmonicity, thermal expansion, the electrons' part and the spins' part.", "The k-points can move a metal's low modes far: in our tests a denser mesh raised one by half in one metal, and made a large imaginary one real in another.", "An instability that the Fermi surface causes between the calculated wavevectors could be missed, as could a weak one to a uniform strain.", "The Debye temperature is that of a Debye spectrum with the same mean frequency, and can lie far from the usual one, which rests on the sound waves.", "The dispersion's lines are in the reciprocal axes of the conventional cell, and run from Γ up to the wave that doubles the primitive cell. A point with * is interpolated, which is least sure for the lowest branches, and can make a real mode imaginary.", "The remaining notes are on the crystal's structure and ground state.", "r²SCAN can choose the wrong magnetic order in a metal."], "values": {"has_imaginary_modes": false, "highest_frequency_cm-1": 372, "optical_frequencies_at_gamma_cm-1": [101, 101, 108, 151, 162, 162, 224, 236, 236, 326, 328, 365, 365, 370, 370], "frequencies_at_zone_boundary_cm-1": {"Z": [54, 54, 71, 89, 89, 91, 150, 158, 158, 226, 238, 238, 320, 327, 365, 365, 372, 372], "X": [87, 87, 110, 110, 113, 113, 168, 168, 195, 195, 229, 229, 321, 321, 365, 365, 367, 367], "M": [89, 89, 99, 99, 106, 106, 170, 170, 186, 186, 229, 229, 335, 335, 363, 363, 372, 372], "R": [90, 90, 101, 101, 115, 115, 171, 171, 193, 193, 224, 224, 320, 320, 362, 362, 367, 367], "A": [93, 93, 98, 98, 104, 104, 169, 169, 186, 186, 229, 229, 338, 338, 361, 361, 370, 370]}, "dispersion_cm-1": {"(ζ, 0, 0)": {"ζ = 0": [0, 0, 0, 101, 101, 108, 151, 162, 162, 224, 236, 236, 326, 328, 365, 365, 370, 370], "ζ = 1/8*": [32, 40, 53, 98, 104, 106, 154, 164, 166, 222, 233, 237, 323, 329, 365, 365, 369, 369], "ζ = 1/4*": [64, 75, 91, 91, 104, 110, 158, 169, 174, 218, 225, 237, 316, 331, 365, 366, 366, 369], "ζ = 3/8*": [85, 93, 94, 101, 112, 115, 162, 176, 179, 211, 222, 235, 314, 329, 364, 366, 366, 368], "ζ = 1/2": [87, 87, 110, 110, 113, 113, 168, 168, 195, 195, 229, 229, 321, 321, 365, 365, 367, 367]}, "(ζ, ζ, 0)": {"ζ = 0": [0, 0, 0, 101, 101, 108, 151, 162, 162, 224, 236, 236, 326, 328, 365, 365, 370, 370], "ζ = 1/8*": [45, 46, 78, 100, 101, 105, 155, 167, 168, 220, 229, 239, 320, 330, 365, 366, 368, 369], "ζ = 1/4": [75, 88, 96, 99, 102, 118, 153, 179, 183, 212, 215, 242, 314, 332, 365, 366, 368, 368], "ζ = 3/8*": [87, 91, 95, 104, 104, 117, 156, 176, 189, 198, 220, 235, 326, 334, 364, 365, 369, 371], "ζ = 1/2": [89, 89, 99, 99, 106, 106, 170, 170, 186, 186, 229, 229, 335, 335, 363, 363, 372, 372]}, "(0, 0, ζ)": {"ζ = 0": [0, 0, 0, 101, 101, 108, 151, 162, 162, 224, 236, 236, 326, 328, 365, 365, 370, 370], "ζ = 1/8*": [18, 18, 23, 100, 100, 106, 151, 162, 162, 224, 236, 236, 325, 328, 365, 365, 370, 370], "ζ = 1/4*": [34, 34, 44, 97, 97, 103, 151, 160, 160, 225, 237, 237, 323, 328, 365, 365, 371, 371], "ζ = 3/8*": [48, 48, 62, 92, 92, 96, 150, 158, 158, 225, 238, 238, 321, 327, 365, 365, 371, 371], "ζ = 1/2": [54, 54, 71, 89, 89, 91, 150, 158, 158, 226, 238, 238, 320, 327, 365, 365, 372, 372]}}, "density_of_states": {"bin_width_cm-1": 20, "percent_of_modes": [0, 0, 1, 3, 14, 14, 0, 3, 10, 5, 6, 9, 1, 0, 0, 4, 7, 0, 22]}, "mean_frequency_cm-1": 214, "mean_frequency_by_element_cm-1": {"Gd": 105, "Co": 223, "Si": 315}, "debye_temperature_of_the_mean_frequency_K": 411, "widest_gap_cm-1": 66, "branch_groups": [{"branches": 6, "range_cm-1": [0, 120], "kinetic_energy_percent": {"Gd": 91}}, {"branches": 6, "range_cm-1": [150, 243], "kinetic_energy_percent": {"Co": 75, "Si": 17}}, {"branches": 2, "range_cm-1": [309, 338], "kinetic_energy_percent": {"Si": 70, "Co": 30}}, {"branches": 4, "range_cm-1": [361, 372], "kinetic_energy_percent": {"Si": 84, "Co": 15}}], "zero_point_energy_meV_per_atom": 39.9, "vibrational_free_energy_meV_per_atom": {"50 K": 40, "100 K": 37, "200 K": 21, "298 K": -5, "600 K": -124, "1000 K": -341}, "vibrational_entropy_J_per_K_mol_atoms": {"50 K": 2.6, "100 K": 9.0, "200 K": 20.6, "298 K": 29.1, "600 K": 45.6, "1000 K": 58.1}, "isochoric_heat_capacity_J_per_K_mol_atoms": {"50 K": 5.7, "100 K": 13.0, "200 K": 20.0, "298 K": 22.4, "600 K": 24.3, "1000 K": 24.7}, "isochoric_specific_heat_at_298_K_J_per_g_K": 0.276, "mean_on_site_force_constant_N_per_m": {"Gd": 114, "Co": 191, "Si": 175}, "rms_displacement_along_one_axis_at_298_K_Å": {"Gd": 0.075, "Co": 0.067, "Si": 0.074}, "rms_displacement_along_one_axis_at_0_K_Å": {"Gd": 0.033, "Co": 0.038, "Si": 0.047}, "rms_displacement_by_axis_at_298_K_Å": {"Gd": {"c": 0.079, "perpendicular to c": 0.072}, "Co": {"c": 0.076, "perpendicular to c": 0.062}, "Si": {"c": 0.087, "perpendicular to c": 0.068}}}, "structure": {"origin_choice": 2, "cell": {"a": 3.897, "c": 6.926}, "sites": [["Gd", "2c", 0.25, 0.25, 0.3276], ["Co", "2a", 0.75, 0.25, 0], ["Si", "2c", 0.25, 0.25, 0.8231]], "relaxed_in": "r²SCAN", "starting_structure": "a calculated one from the Materials Project"}, "ground_state": {"method": "r²SCAN", "program": "dft", "energy_above_hull_meV_per_atom": 0, "magnetic_order": "antiferromagnetic"}, "notes_on_the_results": {"notes": ["The zone's boundary is listed only where a wave doubles the cell. The softest mode there has 61% of its kinetic energy on Gd, 27% on Co and 12% on Si, and moves the atoms mostly perpendicular to c.", "The forces are those of its calculated antiferromagnetic order at 0 K."]}, "run_times": {"this_property": ["r²SCAN single point, 20 runs (spin-polarised): from 19 s (12 atoms, 512 k-points) to 12 min (24 atoms, 256 k-points) on 16 vCPUs, summing to 2.0 h.", "r²SCAN single point, 6 runs (48 atoms, 128 k-points, spin-polarised): 8.5 to 14 min each on 32 vCPUs (Intel Xeon), summing to 68 min.", "phonopy, phonon spectrum and thermal properties from given force constants (6 atoms): 2 s on 4 vCPUs (Intel Xeon).", "phonopy, phonon density of states from given force constants (6 atoms): 2 s on 4 vCPUs (Intel Xeon).", "phonopy, phonon dispersion from given force constants (6 atoms): 1 s on 4 vCPUs (Intel Xeon).", "Together these used 68 vCPU-hours."]}}